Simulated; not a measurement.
{"formula": "BaAg2In3", "space_group": "Cmcm", "property": "orbital make-up of the electronic states", "method": {"name": "r²SCAN, with Löwdin's projections of the states", "program": "our DFT code", "known_error": "In our tests on 61 crystals, our DFT code and VASP agreed within 0.05 eV on a centre and 1 point on a share nine times in ten, but another choice of orbitals often changes a share by 10 to 60% of itself, and typically moves a centre by 0.1 eV, or by 0.3 for an early metal's d and 0.7 for a metal's p."}, "notes": ["Our DFT code projects the states on free atoms' orbitals, made orthogonal by Löwdin's method, and our own script averages over energy, so counts and shares are approximate.", "A shell's centre is the mean energy of the middle 80% of its filled states, over all its element's atoms, and its marks are the means around their 10% and 90% points. Its count includes its share of the bonds, so a formally empty shell has one too.", "Energies are from the Fermi level, and states are counted down to −12 eV, or −17 for Ba 5p, In 5s and In 5p. A shell may have gaps between its marks, so its centre is a mean and needn't be a level. Weight in a distant band can pull a mark far out, and the centre too.", "Densities of states are of both spins, and are converged to about 5%, except beside narrow peaks and in dips. Those at the Fermi level are averaged over about 0.1 eV, so beside a steep edge they take in its tail.", "The rest of the states lies in shells that aren't named, such as most elements' outer s, or in no orbital, as between the atoms. Most metals' empty p shells aren't projected on, so their neighbours' counts and shares take in part of that weight.", "The empty d shell of Ba is projected on for the shares, and not for the counts.", "The d shell of Ba is wide enough to take in part of the neighbours' states, so its weight at the Fermi level can be too high.", "These states are calculated without spin–orbit coupling, which would split Ba 5p and In 5p."], "structure": {"cell": {"a": 11.668, "b": 9.395, "c": 5.732}, "sites": [["Ba", "4c", 0, 0.1709, 0.25], ["Ag", "8e", 0.2829, 0, 0], ["In", "4c", 0, 0.5659, 0.25], ["In", "8g", 0.1884, 0.7734, 0.25]], "relaxed_in": "r²SCAN", "starting_structure": "a calculated one from the Alexandria database"}, "values": {"filled_shells": {"Ba 5p": {"electrons_per_atom": 6.0, "centre_eV": -14.32, "lower_mark_eV": -14.5, "upper_mark_eV": -14.2}, "Ag 4d": {"electrons_per_atom": 9.8, "centre_eV": -5.19, "lower_mark_eV": -6.1, "upper_mark_eV": -4.2}, "In 5s": {"electrons_per_atom": 1.2, "centre_eV": -5.83, "lower_mark_eV": -8.2, "upper_mark_eV": -2.0}, "In 5p": {"electrons_per_atom": 2.5, "centre_eV": -2.69, "lower_mark_eV": -6.8, "upper_mark_eV": -0.5}}, "states_at_the_fermi_level_per_eV_per_atom": 0.26, "mean_states_per_eV_per_atom_in_ranges_from_the_fermi_level": {"−1.5 to 0 eV": 0.43, "−0.3 to 0 eV": 0.29, "0 to 0.3 eV": 0.28, "0 to 1.5 eV": 0.38}, "shares_at_the_fermi_level_percent": {"In 5p": 55, "Ba 5d": 27, "Ag 4d": 6, "In 5s": 5, "the rest": 7}, "states_at_the_fermi_level_per_eV_per_atom_of_its_element": {"Ba 5d": 0.43, "Ag 4d": 0.045, "In 5s": 0.026, "In 5p": 0.29}}, "ground_state": {"method": "r²SCAN", "program": "our DFT code", "energy_above_hull_meV_per_atom": 40, "magnetic_order": "none"}, "notes_on_the_results": {"notes": ["Within 1.5 eV of the Fermi level the density of states, per eV and atom and averaged over about 0.1 eV, is highest (0.58) at +1.25 eV. Within 1.5 eV of the Fermi level it is lowest (0.23) at +0.65 eV."]}, "run_times": {"this_property": ["Our DFT code, r²SCAN single point with density of states, 2 runs (12 atoms, 150 k-points, 972-point k-mesh for the density of states): 30 to 52 s each on 16 vCPUs.", "Of these, the runs added for the analysis of the shells (methods run: r²SCAN) used 14 vCPU-minutes.", "Of these, the runs added for the analysis of the Fermi level (methods run: r²SCAN) used 8.0 vCPU-minutes.", "A calculation may also rest on runs that weren't added for it."]}}